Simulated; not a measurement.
{"series": "The ions of MBr2(CO), in the gas", "what_changes": "the central atom, M", "about": "These values are gathered from the members' own records, and the series may have further members that aren't given here. A pair of members is compared in the methods that have both. The methods disagree on it if two put it in opposite orders, each by more than any stated margin, and it's otherwise too close to tell if one is within that margin. Signs are counted likewise. A percentage is null where the mean size is within the margin. Agreement between methods doesn't show that they're right.", "quantities": [{"quantity": "the vertical ionisation energy, in eV", "methods_and_checks": ["Single points in PySCF, in a triple-zeta basis with diffuse functions (quadruple zeta for CCSD(T)), on ωB97X-D3(BJ) structures, with a shared spin–orbit shift and, unless the value is vertical, zero-point energy. A member may never have been made. The check that follows covers only the members that are marked as within it. On 24 measured vertical ionisation energies of transition metals' compounds (d⁰ and d¹⁰ halides and oxides, metallocenes and two carbonyls), ωB97M-V is off by a mean of 0.22 eV (2.3%), which passes the limit of 5% that was set beforehand, as do its trends."], "members": [{"member": "MoBr2(CO)", "ωB97M-V": 8.57, "PBE0-D3(BJ)": 8.45, "r²SCAN-D4": 8.29, "B2GP-PLYP-D3(BJ)": 8.32, "CCSD(T)": 8.38}, {"member": "FeBr2(CO)", "note": "ωB97M-V is 0.35 eV from CCSD(T) for this value, so the main value is unsure.", "ωB97M-V": 9.65, "PBE0-D3(BJ)": 9.3, "r²SCAN-D4": 8.99, "B2GP-PLYP-D3(BJ)": 9.43, "CCSD(T)": 9.3}, {"member": "RuBr2(CO)", "ωB97M-V": 9.33, "PBE0-D3(BJ)": 9.06, "r²SCAN-D4": 8.85, "B2GP-PLYP-D3(BJ)": 9.03, "CCSD(T)": 9.15}, {"member": "PtBr2(CO)", "ωB97M-V": 9.62, "PBE0-D3(BJ)": 9.32, "r²SCAN-D4": 9.12, "B2GP-PLYP-D3(BJ)": 9.34, "CCSD(T)": 9.48}], "agreement": {"margin": 0.05, "all methods": {"on_each_member's_sign": {"agree": 4, "disagree": 0}, "on_each_pair's_order": {"agree": 5, "disagree": 1}}, "PBE0-D3(BJ) against ωB97M-V": {"on_each_member's_sign": {"agree": 4, "disagree": 0}, "on_each_pair's_order": {"agree": 5, "disagree": 0, "too_close_to_tell": 1}, "mean_difference": -0.26, "mean_absolute_difference_as_percent_of_the_mean_size": 2.8, "mean_absolute_difference_in_changes_between_members_as_percent_of_their_mean_size": 20.4}, "r²SCAN-D4 against ωB97M-V": {"on_each_member's_sign": {"agree": 4, "disagree": 0}, "on_each_pair's_order": {"agree": 5, "disagree": 0, "too_close_to_tell": 1}, "mean_difference": -0.48, "mean_absolute_difference_as_percent_of_the_mean_size": 5.2, "mean_absolute_difference_in_changes_between_members_as_percent_of_their_mean_size": 32.9}, "B2GP-PLYP-D3(BJ) against ωB97M-V": {"on_each_member's_sign": {"agree": 4, "disagree": 0}, "on_each_pair's_order": {"agree": 5, "disagree": 0, "too_close_to_tell": 1}, "mean_difference": -0.263, "mean_absolute_difference_as_percent_of_the_mean_size": 2.8, "mean_absolute_difference_in_changes_between_members_as_percent_of_their_mean_size": 7.6}, "CCSD(T) against ωB97M-V": {"on_each_member's_sign": {"agree": 4, "disagree": 0}, "on_each_pair's_order": {"agree": 5, "disagree": 0, "too_close_to_tell": 1}, "mean_difference": -0.215, "mean_absolute_difference_as_percent_of_the_mean_size": 2.3, "mean_absolute_difference_in_changes_between_members_as_percent_of_their_mean_size": 18.1}}}, {"quantity": "the adiabatic ionisation energy, in eV", "methods_and_checks": ["Single points in PySCF, in a triple-zeta basis with diffuse functions (quadruple zeta for CCSD(T)), on ωB97X-D3(BJ) structures, with a shared spin–orbit shift and, unless the value is vertical, zero-point energy. A member may never have been made. Each ion has the lowest form that any start reached. Other isomers weren't searched for, and may lie lower. The check that follows covers only the members that are marked as within it. On 23 measured adiabatic ionisation energies of transition metals' compounds (small oxides, carbonyls, Cp compounds and three monofluorides), ωB97M-V is off by a mean of 0.22 eV (2.9%), which passes the limit of 5% that was set beforehand, as do its trends."], "members": [{"member": "MoBr2(CO)", "ωB97M-V": 8.12, "PBE0-D3(BJ)": 8.07, "r²SCAN-D4": 7.99, "B2GP-PLYP-D3(BJ)": 7.94, "CCSD(T)": 8.07}, {"member": "FeBr2(CO)", "ωB97M-V": 9.43, "PBE0-D3(BJ)": 9.14, "r²SCAN-D4": 8.84, "B2GP-PLYP-D3(BJ)": 9.22, "CCSD(T)": 9.12}, {"member": "RuBr2(CO)", "note": "The methods disagree on the spin of RuBr2(CO)⁺: the doublet is lower in B2GP-PLYP-D3(BJ), by up to 0.06 eV. The relaxed RuBr2(CO)⁺ is taken as the quartet in every method.", "ωB97M-V": 9.07, "PBE0-D3(BJ)": 8.9, "r²SCAN-D4": 8.8, "B2GP-PLYP-D3(BJ)": 8.89, "CCSD(T)": 8.99}, {"member": "PtBr2(CO)", "ωB97M-V": 9.49, "PBE0-D3(BJ)": 9.26, "r²SCAN-D4": 9.12, "B2GP-PLYP-D3(BJ)": 9.3, "CCSD(T)": 9.42}], "agreement": {"margin": 0.05, "all methods": {"on_each_member's_sign": {"agree": 4, "disagree": 0}, "on_each_pair's_order": {"agree": 5, "disagree": 0, "too_close_to_tell": 1}}, "PBE0-D3(BJ) against ωB97M-V": {"on_each_member's_sign": {"agree": 4, "disagree": 0}, "on_each_pair's_order": {"agree": 6, "disagree": 0}, "mean_difference": -0.185, "mean_absolute_difference_as_percent_of_the_mean_size": 2.0, "mean_absolute_difference_in_changes_between_members_as_percent_of_their_mean_size": 17.4}, "r²SCAN-D4 against ωB97M-V": {"on_each_member's_sign": {"agree": 4, "disagree": 0}, "on_each_pair's_order": {"agree": 5, "disagree": 0, "too_close_to_tell": 1}, "mean_difference": -0.34, "mean_absolute_difference_as_percent_of_the_mean_size": 3.8, "mean_absolute_difference_in_changes_between_members_as_percent_of_their_mean_size": 33.1}, "B2GP-PLYP-D3(BJ) against ωB97M-V": {"on_each_member's_sign": {"agree": 4, "disagree": 0}, "on_each_pair's_order": {"agree": 6, "disagree": 0}, "mean_difference": -0.19, "mean_absolute_difference_as_percent_of_the_mean_size": 2.1, "mean_absolute_difference_in_changes_between_members_as_percent_of_their_mean_size": 2.2}, "CCSD(T) against ωB97M-V": {"on_each_member's_sign": {"agree": 4, "disagree": 0}, "on_each_pair's_order": {"agree": 6, "disagree": 0}, "mean_difference": -0.127, "mean_absolute_difference_as_percent_of_the_mean_size": 1.4, "mean_absolute_difference_in_changes_between_members_as_percent_of_their_mean_size": 17.7}}}, {"quantity": "the adiabatic electron affinity, in eV", "methods_and_checks": ["Single points in PySCF, in a triple-zeta basis with diffuse functions (quadruple zeta for CCSD(T)), on ωB97X-D3(BJ) structures, with a shared spin–orbit shift and, unless the value is vertical, zero-point energy. A member may never have been made. Each ion has the lowest form that any start reached. Other isomers weren't searched for, and may lie lower. The check that follows covers only the members that are marked as within it. On 36 measured adiabatic electron affinities of transition metals' compounds (mostly oxides and carbonyls, with only two halides), ωB97M-V is off by a mean of 0.20 eV (9.8%), which passes the limit of 12% that was set beforehand, as do its trends."], "members": [{"member": "MoBr2(CO)", "ωB97M-V": 2.48, "PBE0-D3(BJ)": 2.53, "r²SCAN-D4": 2.58, "B2GP-PLYP-D3(BJ)": 2.54, "CCSD(T)": 2.64}, {"member": "FeBr2(CO)", "note": "In the reference determinant of CCSD(T), FeBr2(CO)⁻ is a mixture of spins (⟨S²⟩ is 4.11, against 3.75 for a pure quartet), which makes CCSD(T) and B2GP-PLYP-D3(BJ) less sure.", "ωB97M-V": 2.45, "PBE0-D3(BJ)": 2.61, "r²SCAN-D4": 2.93, "B2GP-PLYP-D3(BJ)": 2.73, "CCSD(T)": 2.59}, {"member": "RuBr2(CO)", "ωB97M-V": 3.23, "PBE0-D3(BJ)": 3.11, "r²SCAN-D4": 3.14, "B2GP-PLYP-D3(BJ)": 3.41, "CCSD(T)": 3.36}, {"member": "PtBr2(CO)", "ωB97M-V": 3.23, "PBE0-D3(BJ)": 3.16, "r²SCAN-D4": 3.19, "B2GP-PLYP-D3(BJ)": 3.21, "CCSD(T)": 3.22}], "agreement": {"margin": 0.05, "all methods": {"on_each_member's_sign": {"agree": 4, "disagree": 0}, "on_each_pair's_order": {"agree": 4, "disagree": 0, "too_close_to_tell": 2}}, "PBE0-D3(BJ) against ωB97M-V": {"on_each_member's_sign": {"agree": 4, "disagree": 0}, "on_each_pair's_order": {"agree": 4, "disagree": 0, "too_close_to_tell": 2}, "mean_difference": 0.005, "mean_absolute_difference_as_percent_of_the_mean_size": 3.5, "mean_absolute_difference_in_changes_between_members_as_percent_of_their_mean_size": 31.1}, "r²SCAN-D4 against ωB97M-V": {"on_each_member's_sign": {"agree": 4, "disagree": 0}, "on_each_pair's_order": {"agree": 4, "disagree": 0, "too_close_to_tell": 2}, "mean_difference": 0.113, "mean_absolute_difference_as_percent_of_the_mean_size": 6.2, "mean_absolute_difference_in_changes_between_members_as_percent_of_their_mean_size": 59.9}, "B2GP-PLYP-D3(BJ) against ωB97M-V": {"on_each_member's_sign": {"agree": 4, "disagree": 0}, "on_each_pair's_order": {"agree": 4, "disagree": 0, "too_close_to_tell": 2}, "mean_difference": 0.125, "mean_absolute_difference_as_percent_of_the_mean_size": 4.7, "mean_absolute_difference_in_changes_between_members_as_percent_of_their_mean_size": 33.0}, "CCSD(T) against ωB97M-V": {"on_each_member's_sign": {"agree": 4, "disagree": 0}, "on_each_pair's_order": {"agree": 4, "disagree": 0, "too_close_to_tell": 2}, "mean_difference": 0.105, "mean_absolute_difference_as_percent_of_the_mean_size": 3.9, "mean_absolute_difference_in_changes_between_members_as_percent_of_their_mean_size": 16.8}}}, {"quantity": "the peak of the total cross section for ionisation by electrons, in Å²", "methods_and_checks": ["The binary-encounter-Bethe (BEB) model, on PySCF's Hartree–Fock orbitals with its threshold moved to DFT's ionisation energy, or on G₀W₀'s levels from ωB97X-D3(BJ). Both have core potentials beyond Ne. On 1 measured peak cross section of a transition metal's compound, BEB on Hartree–Fock's levels is off by 0.30 Å² (2.0%), but that is too few to judge."], "members": [{"member": "MoBr2(CO)", "BEB on Hartree–Fock's levels": 15.1, "BEB on G₀W₀'s levels": 17.2}, {"member": "FeBr2(CO)", "BEB on Hartree–Fock's levels": 13.2, "BEB on G₀W₀'s levels": 14.5}, {"member": "RuBr2(CO)", "BEB on Hartree–Fock's levels": 14.4, "BEB on G₀W₀'s levels": 17.0}, {"member": "PtBr2(CO)", "BEB on Hartree–Fock's levels": 14.9, "BEB on G₀W₀'s levels": 17.4}], "agreement": {"BEB on G₀W₀'s levels against BEB on Hartree–Fock's levels": {"on_each_member's_sign": {"agree": 4, "disagree": 0}, "on_each_pair's_order": {"agree": 5, "disagree": 1}, "mean_difference": 2.12, "mean_absolute_difference_as_percent_of_the_mean_size": 14.8, "mean_absolute_difference_in_changes_between_members_as_percent_of_their_mean_size": 69.4}}}, {"quantity": "the mean static electronic polarisability, in Å³", "methods_and_checks": ["ωB97M-V without its VV10 term, in PySCF, with all electrons in x2c-TZVPPall and diffuse functions. The polarisability is the electronic part alone, from the dipole in small static fields. The check that follows covers only the members that are marked as within it. On 16 measured polarisabilities (of hydrides, halides, three metallocenes and OsO4), ωB97M-V is off by a mean of 0.31 Å³ (3.6%), which passes the limit of 6% that was set beforehand, as do its trends."], "members": [{"member": "MoBr2(CO)", "ωB97M-V": 15.4}, {"member": "FeBr2(CO)", "ωB97M-V": 12.9}, {"member": "RuBr2(CO)", "ωB97M-V": 14.9}, {"member": "PtBr2(CO)", "ωB97M-V": 14.9}]}]}